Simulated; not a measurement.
{"formula": "NaBi2RhO6", "space_group": "R3", "property": "spin–orbit splittings at the band edges", "method": {"name": "r²SCAN with spin–orbit coupling", "program": "dft", "known_error": "In our tests on 11 semiconductors with no atom heavier than tellurium, r²SCAN's split-off energies were typically 5% under the measured ones (in Carrier and Wei, arXiv:cond-mat/0403409), while its gaps are usually too narrow, and its spin splittings have had only one test against measurement (Sakano et al., arXiv:1205.3005)."}, "notes": ["The bands, and so the gap, were made self-consistent with spin–orbit coupling, with no atom moved.", "Coordinates of k are in the reciprocal axes of the conventional cell."], "caution": "Some of these results are doubtful; see the notes after them.", "structure": {"cell": {"a": 5.567, "c": 15.211}, "sites": [["Na", "3a", 0, 0, 0], ["Bi", "3a", 0, 0, 0.2101], ["Bi", "3a", 0, 0, 0.7275], ["Rh", "3a", 0, 0, 0.5228], ["O", "9b", 0.0467, 0.3362, 0.1198], ["O", "9b", 0.0515, 0.6717, 0.2696]], "relaxed_in": "r²SCAN", "starting_structure": "a calculated one from the Alexandria database"}, "values": {"r²SCAN_gap_without_the_coupling_eV": 0.49, "r²SCAN_gap_with_the_coupling_eV": 0.42, "valence_top_at": "near k = (0.52, −0.19, 0.83)", "conduction_bottom_at": "near k = (0.56, −0.12, 0.37)", "valence_spin_splitting_meV": 91, "conduction_spin_splitting_meV": 66, "conduction_spin_splitting_coefficient_α_eV_Å": 0.3}, "ground_state": {"method": "r²SCAN", "program": "dft", "energy_above_hull_meV_per_atom": 29, "magnetic_order": "none"}, "notes_on_the_results": {"notes": ["r²SCAN's gap with the coupling, 0.42 eV, is well under HSE06's with spin–orbit coupling, 1.03, which can make the spin splittings many times too large.", "Without the coupling, neither edge is a threefold level that lies clear of the other bands, so no split-off energy is given.", "Spins at the valence edge: the band's two branches lie 91 meV apart. The edge is a valley away from the k-points at which time reversal makes them meet, so it has no linear coefficient. Of such points the band comes nearest to the edge at the zone-boundary point k = (0.5, 0, 0.5), 91 meV lower, near which its branches part by 2αk, with α of 0.40 eV Å roughly along [1 1 0], 0.15 roughly along [1 −1 0], and next to nothing at right angles to both.", "Spins at the conduction edge: the band's two branches lie 66 meV apart. The edge lies 0.150 Å⁻¹ from the zone-boundary point k = (0.5, 0, 0.5), where time reversal makes them meet, and 20 meV lower than the band there. Near that point they part by 2αk, with a linear coefficient α of 0.30 eV Å roughly along [1 1 0], 0.25 roughly along [3 −3 1], and next to nothing at right angles to both. The spins mix Rashba's pattern with Dresselhaus's. Their component along any one axis makes up at most 60% of their squared length, with each direction of k weighted by its splitting squared. The points that are equivalent to it, or nearly, have other axes, and over them all the share is 34%. Rashba's pattern makes up 60% of the spins' squared length, with the same weights.", "The remaining notes are on the crystal's structure and ground state.", "In r²SCAN, a gap as narrow as this crystal's is often half the real one, or less."]}, "run_times": {"this_property": ["r²SCAN+SOC single point with band energies (10 atoms, 5×5×5 k-mesh, with a search for the band edges over many further k-points): 22 s on 16 vCPUs (Intel Xeon)."]}}